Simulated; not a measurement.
{"formula": "Ca3P4", "space_group": "Fdd2", "property": "Pockels effect", "method": {"name": "r²SCAN perturbation theory for χ⁽²⁾, the Raman tensors, the Born charges and the vibrations at Γ, in a clamped cell at 0 K and at low optical frequency", "program": "The DFT code, with our own scripts for combining those by Veithen, Gonze and Ghosez's formula", "known_error": "In our tests on three crystals whose gaps in r²SCAN are under 1.5 eV, CdSe's r was 0.9 times the measured one, GaAs's 1.4 times, and CuCl's had the wrong sign."}, "notes": ["r is in Voigt's notation, with x, y and z along a, b and c. Symmetry gives the entries that aren't listed, and all change sign in the inverted crystal.", "Each largest value is over all polarisations of the light and directions of the field. The field's sense, which isn't given, is the one that makes r positive, and its parts' signs follow that.", "A field E changes the refractive index n by −n³rE/2."], "values": {"largest_r_pm_per_V": 2.48, "largest_n3r_pm_per_V": 74.8, "largest_n3r_over_the_permittivity_along_the_field_pm_per_V": 4.54, "of_the_largest_r": {"light_polarised": "at θ = 42° from z and φ = 0° from x", "field": "at θ = 50° from z and φ = 0° from x", "electrons_part_pm_per_V": 0.69, "ions_part_pm_per_V": 1.79, "clamped_permittivity_along_the_field": 17.0, "vibrations_that_give_most": [{"frequency_cm-1": 163, "part_pm_per_V": 0.71, "kinetic_energy": "51% on Ca and 49% on P"}, {"frequency_cm-1": 169, "part_pm_per_V": 0.47, "kinetic_energy": "59% on P and 41% on Ca"}, {"frequency_cm-1": 126, "part_pm_per_V": 0.47, "kinetic_energy": "72% on Ca and 28% on P"}]}, "of_the_largest_n3r": {"light_polarised": "at θ = 51° from z and φ = 0° from x", "field": "at θ = 51° from z and φ = 0° from x", "refractive_index": 3.148, "r_pm_per_V": 2.4, "electrons_part_pm_per_V": 0.73, "ions_part_pm_per_V": 1.67, "vibrations_that_give_most": [{"frequency_cm-1": 163, "part_pm_per_V": 0.75, "kinetic_energy": "51% on Ca and 49% on P"}, {"frequency_cm-1": 169, "part_pm_per_V": 0.47, "kinetic_energy": "59% on P and 41% on Ca"}]}, "of_the_largest_n3r_over_the_permittivity": {"light_polarised": "at θ = 52° from z and φ = 0° from x", "field": "at θ = 35° from z and φ = 0° from x", "refractive_index": 3.151, "r_pm_per_V": 2.3, "electrons_part_pm_per_V": 0.66, "ions_part_pm_per_V": 1.64, "clamped_permittivity_along_the_field": 15.8, "vibrations_that_give_most": [{"frequency_cm-1": 163, "part_pm_per_V": 0.98, "kinetic_energy": "51% on Ca and 49% on P"}, {"frequency_cm-1": 169, "part_pm_per_V": 0.35, "kinetic_energy": "59% on P and 41% on Ca"}]}, "r_pm_per_V": {"r51": -1.91, "r33": -1.85, "r13": -1.29, "r23": 1.26, "r42": 0.36}, "electrons_parts_pm_per_V": {"r51": -0.67, "r33": -0.11, "r13": -0.51, "r23": 1.5, "r42": 1.6}, "ions_parts_pm_per_V": {"r51": -1.24, "r33": -1.74, "r13": -0.79, "r23": -0.24, "r42": -1.24}, "refractive_indices_for_light_polarised": {"along a": 3.339, "along b": 3.004, "along c": 2.904}}, "structure": {"cell": {"a": 13.7, "b": 16.463, "c": 5.55}, "sites": [["Ca", "8a", 0, 0, 0], ["Ca", "16b", 0, 0.168, 0.481], ["P", "16b", 0.0833, 0.4991, -0.0003], ["P", "16b", 0.088, 0.3283, 0.4908]], "relaxed_in": "r²SCAN", "starting_structure": "a guess, made by putting other elements into another crystal's structure, and relaxing or resizing it with learned potentials"}, "ground_state": {"method": "r²SCAN", "program": "dft", "energy_above_hull_meV_per_atom": 25, "magnetic_order": "none"}, "notes_on_the_results": {"notes": ["The electrons' response keeps r²SCAN's own gap, which is about 1.1 eV on its k-mesh, though a mesh can miss the band edges. The cell is clamped, as above its acoustic resonances, so the part that a piezoelectric strain adds is left out.", "The remaining notes are on the crystal's structure and ground state.", "At its size, the gap in r²SCAN is typically 20 to 40% too narrow, by our tests, and can be under half the real one."]}, "run_times": {"this_property": ["r²SCAN DFPT Raman tensors and χ⁽²⁾ with their ground state (14 atoms, 4×4×4 k-mesh, 7×7×7 k-mesh for the density and further k-points of its own for the field's response): 3.6 min on 16 vCPUs (AMD EPYC).", "r²SCAN DFPT Γ-point phonons, permittivity and Born charges with their ground state (14 atoms, 81 k-points, further k-points of its own for the field's response): 55 s on 16 vCPUs (AMD EPYC).", "Together these used 73 vCPU-minutes."]}}